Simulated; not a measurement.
{"formula": "Cu2AlBS4", "space_group": "I-4", "property": "point defect", "of": {"defect": "Si on B's site"}, "method": {"name": "r²SCAN supercell at one k-point, searched from several starting structures in PBEsol, corrected for its size, and set against HSE06's band edges", "program": "VASP 6.6.1, with our DFT code for the band edges and the permittivity, and pydefect 0.10.1 for the correction", "known_error": "Twenty donors' levels were 0.15 eV from measured ones on average, but the seven deeper than 0.1 eV were 0.4 off and the worst 1.4; formation energies were 0.5 eV off for Schottky and Frenkel pairs, nearly all in halides, and a like calculation of neutral oxygen vacancies was 0.8 eV off."}, "notes": ["Charges from +1 to −1 were calculated, in a supercell of 48 atoms whose images lie 9.5 Å apart. There, at one mean-value k-point, away from Γ, VASP relaxed twelve defect structures with PBEsol, and then, with r²SCAN, the best at each charge that the defect held. A relaxation stops, often at its first step in the second functional, once it is predicted to gain under 4 meV more in the first or 8 meV in the second, and that gain is counted. One that runs out of steps may have up to 50 meV left. The size correction (after Kumagai and Oba) uses a static permittivity of 8.5.", "The remaining notes are on the crystal's structure and ground state.", "r²SCAN puts Cu's and Ag's filled d levels too high, so such a compound's gap is typically 0.6 to 1.1 eV too narrow, and can close."], "caution": "Some of these results are doubtful; see the notes after them.", "values": {"host_band_gap_eV": 3.0, "stable_charges": [1, -1], "transition_levels": [{"charges": "+1/-1", "above_valence_band_eV": 2.4, "below_conduction_band_eV": 0.61}], "formation_energy_with_fermi_level_at_valence_band_top_eV": {"+1": -0.24, "0": 2.42, "-1": 4.55}, "formation_energy_with_fermi_level_in_mid_gap_eV": 1.26, "growth_for_these_energies": {"favours_the_defect": "most", "chemical_potentials_from_elements_at_0_K_eV": {"Si": -1.23, "B": -0.38}, "in_equilibrium_with": ["the phases into which the crystal would decompose, in its place", "solid CuBS₂ from the Materials Project", "solid BS from our own calculations", "solid Cu₃SiS₄ from Alexandria"]}, "capture_of_a_carrier": {"charge_before": -1, "captures": "hole", "zero_phonon_line_eV": 2.13, "relaxation_energy_eV": 0.72, "mean_phonon_energy_meV": 23, "huang_rhys_factor": 31.3, "classical_barrier_to_nonradiative_capture_eV": 0.69, "emission_peak_if_radiative_eV": 1.41, "emission_width_at_300_K_eV": 0.47}}, "structure": {"cell": {"a": 5.122, "c": 9.85}, "sites": [["Cu", "2a", 0, 0, 0], ["Cu", "2c", 0, 0.5, 0.25], ["Al", "2b", 0, 0, 0.5], ["B", "2d", 0, 0.5, 0.75], ["S", "8g", 0.2192, 0.2794, 0.6362]], "relaxed_in": "r²SCAN", "starting_structure": "a calculated one, made by putting other elements into a structure from the Materials Project or the Crystallography Open Database and relaxing it with the learned potential PET-OMat"}, "ground_state": {"method": "r²SCAN", "program": "our DFT code", "energy_above_hull_meV_per_atom": 12, "magnetic_order": "none"}, "notes_on_the_results": {"notes": ["Aligned by the mean electrostatic potential, HSE06's valence-band top lies 0.76 eV below r²SCAN's, and its conduction-band bottom 0.08 eV above r²SCAN's, whose gap is 2.16 eV with the supercell's settings. Unless it is said below, a deep level stays put while those edges move, so its depth changes by that edge's shift.", "The level (+1/−1) takes more than one electron at once (negative U), and there the charge 0 lies 0.26 eV higher.", "At a charge of +1, it has 4 S at 2.12 Å, where B had 4 S at 1.95 Å. At a charge of −1, it has 3 S at 2.18 to 2.21 Å and 1 Al at 2.54 Å, where B had 4 S at 1.95 Å (of which 1 S is now 3.39 Å away), and lies 1.3 Å off the site.", "These energies put the crystal 12 meV per atom above its competing phases of other formulas, which is within the functional's error, so it is taken as level with them, which narrows the chemical potentials' range or fixes them.", "At a charge of −1 the defect can capture a hole from the valence-band top, which frees 2.13 eV. The atoms then move, by 5.7 amu^½ Å in mass-weighted distance, and give 0.72 eV to phonons, so the emission peaks at 1.41 eV. Of that relaxation, 0.05 eV is the correction for the cell's size, mostly for the ions' polarisation beyond it. The motion and its forces are only those within the cell. By the forces that set off that motion, the phonons' mean energy is 23 meV, and so the Huang–Rhys factor is 31. That makes the band 0.30 eV wide at half its height in the cold, and 0.47 eV at 300 K. The two states' parabolas cross 0.69 eV up, which is the classical barrier to capture without light. Any error in HSE06's gap passes into these energies. This capture is at the level (0/−1), 2.13 eV above the valence-band top and 0.87 eV below the conduction-band bottom. That isn't among the levels above, since the state at a charge of 0 misses being stable by 0.26 eV where it comes nearest. In that state, with one unpaired electron and 48% of the atoms' spin on one Si and one S, it has 4 S at 2.19 to 2.26 Å, where B had 4 S at 1.95 Å, and lies 0.4 Å off the site. Stiff modes rule the phonons' mean energy, so the Huang–Rhys factor is a lower bound. In our tests in GaN, this method's emission peaks were 0.15 to 0.9 eV too low.", "These further numbers aren't settled. At a charge of 0 the search for a trapped electron found one that is bound by 0.53 eV, but only 25% of it lies on its leading atom. The distortion that traps the electron costs 0.85 eV, so that its light would peak at 1.62 eV.", "With the Fermi level less than 0.24 eV above the valence-band top its energy is below zero, so it would form until it had pushed the Fermi level back.", "Only the nearest neighbours are listed, so longer bonds may be left out. HSE06 often makes so wide a gap too narrow, by a few tenths of an eV or, in the widest, by over 2 eV, so levels may lie further from one edge or both than is given, and one just inside the true gap may be missed. The edges' error also passes into the formation energies of charged states, and of those with a shallow or localised carrier."]}, "run_times": {"this_property": ["Our DFT code, r²SCAN single point (8 atoms, 75 k-points): 6 s on 4 vCPUs (AMD EPYC).", "Our DFT code, HSE06 single point with band energies (8 atoms, 75 k-points, bands at 4 k-points): 32 s on 16 vCPUs (AMD EPYC).", "Our DFT code, r²SCAN single point with band energies (8 atoms, 128 k-points, bands at 4 k-points): 6 s on 4 vCPUs (AMD EPYC).", "Our DFT code, r²SCAN DFPT Γ-point phonons, permittivity and Born charges with their ground state (8 atoms, 128 k-points, further k-points of its own for the field's response): 17 s on 16 vCPUs (AMD EPYC).", "pydefect, finite-size charge corrections, 17 runs: 2 to 4 s each on 4 vCPUs (AMD EPYC), summing to 43 s.", "Its runs, timed or not, include those on the perfect crystal, and any on an element, but not those behind its hull of competing phases."]}}